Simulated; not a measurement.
{"formula": "MgGa2O4", "space_group": "P4_122", "property": "phonon spectrum", "method": {"name": "harmonic phonons by finite displacements in r²SCAN", "program": "The DFT code for the forces and phonopy 4.13 for the interpolation, with our own scripts for the force constants and sums", "known_error": "In our tests of r²SCAN on insulators without moments, the highest optical frequency at Γ, without any longitudinal shift, was typically 1.3% from the measured one (91 crystals) and the entropy at 298 K 1.2% (62), with nine in ten within about 6 and 4%, but one soft polar mode was 30% too low."}, "notes": ["The force constants are from frozen waves at 6 distinct wavevectors, on a superlattice that is at least 11 Å across.", "The LO–TO splitting is from Born charges and ε∞ found by perturbation theory with r²SCAN.", "The optical frequencies at Γ are without the shift of the longitudinal modes.", "The sums over the modes are given whether or not the crystal survives to each temperature, and leave out anharmonicity and thermal expansion.", "An instability between the calculated wavevectors could be missed, as could a weak one to a uniform strain.", "The Debye temperature is that of a Debye spectrum with the same mean frequency, and can lie far from the usual one, which rests on the sound waves.", "The dispersion's lines are in the reciprocal axes of the conventional cell, and run from Γ up to the wave that doubles the primitive cell. A point with * is interpolated, which is least sure for the lowest branches, and can make a real mode imaginary. At ζ = 0 the longitudinal modes have their shift for that direction.", "The remaining notes are on the crystal's structure and ground state.", "The gap in r²SCAN is typically 20 to 30% too narrow, by our tests."], "structure": {"cell": {"a": 5.849, "c": 8.264}, "sites": [["Mg", "4a", 0, 0.2448, 0], ["Ga", "4b", 0.5, 0.2427, 0], ["Ga", "4c", 0.2533, 0.2533, 0.375], ["O", "8d", 0.0106, 0.2579, 0.751], ["O", "8d", 0.258, 0.4865, 0.9899]], "relaxed_in": "r²SCAN", "starting_structure": "a calculated one from the Open Quantum Materials Database"}, "values": {"has_imaginary_modes": false, "highest_frequency_cm-1": 748, "optical_frequencies_at_gamma_cm-1": [137, 146, 151, 158, 160, 160, 189, 189, 192, 200, 200, 208, 209, 209, 215, 215, 217, 244, 244, 252, 263, 278, 287, 287, 309, 328, 335, 335, 336, 345, 348, 348, 355, 362, 382, 382, 400, 412, 412, 415, 415, 421, 423, 424, 431, 432, 432, 442, 442, 442, 449, 470, 470, 495, 495, 495, 504, 513, 513, 533, 535, 541, 541, 549, 560, 562, 564, 588, 588, 588, 589, 605, 611, 611, 637, 689, 689, 717, 723, 723, 736], "highest_longitudinal_frequency_at_gamma_cm-1": 748, "frequencies_at_zone_boundary_cm-1": {"Z": [92, 92, 93, 93, 139, 139, 155, 155, 173, 173, 192, 192, 198, 198, 201, 201, 215, 215, 215, 215, 228, 228, 250, 250, 272, 272, 313, 313, 342, 342, 354, 354, 364, 364, 377, 377, 386, 386, 386, 386, 388, 388, 402, 402, 413, 413, 428, 428, 433, 433, 445, 445, 461, 461, 474, 474, 499, 499, 511, 511, 525, 525, 531, 531, 536, 536, 542, 542, 577, 577, 589, 589, 601, 601, 605, 605, 660, 660, 713, 713, 718, 718, 736, 736], "X": [101, 106, 120, 136, 148, 154, 162, 170, 172, 173, 185, 186, 195, 202, 207, 207, 208, 215, 222, 227, 245, 247, 251, 253, 298, 304, 311, 323, 326, 334, 350, 353, 354, 363, 368, 376, 380, 382, 385, 388, 392, 395, 400, 408, 410, 414, 422, 428, 435, 437, 447, 454, 459, 463, 467, 473, 498, 504, 505, 512, 512, 526, 530, 531, 536, 537, 550, 560, 562, 574, 575, 588, 597, 611, 619, 622, 663, 664, 701, 707, 717, 723, 731, 748], "R": [117, 117, 120, 120, 133, 133, 137, 137, 163, 163, 192, 192, 197, 197, 202, 202, 236, 236, 238, 238, 249, 249, 275, 275, 295, 295, 301, 301, 334, 334, 343, 343, 352, 352, 373, 373, 380, 380, 392, 392, 402, 402, 411, 411, 414, 414, 426, 426, 436, 436, 436, 436, 451, 451, 466, 466, 502, 502, 512, 512, 520, 520, 532, 532, 534, 534, 545, 545, 575, 575, 583, 583, 602, 602, 622, 622, 676, 676, 687, 687, 729, 729, 740, 740], "M": [135, 145, 145, 146, 151, 151, 159, 173, 188, 191, 191, 192, 199, 207, 209, 209, 212, 227, 227, 231, 258, 274, 274, 274, 277, 277, 299, 302, 312, 330, 344, 344, 358, 358, 363, 364, 366, 385, 385, 392, 410, 410, 412, 418, 420, 420, 428, 430, 434, 443, 443, 449, 462, 464, 476, 476, 501, 501, 510, 513, 524, 532, 532, 550, 550, 554, 555, 564, 564, 568, 582, 582, 585, 585, 604, 625, 684, 690, 690, 691, 705, 723, 723, 740], "A": [144, 144, 148, 148, 163, 163, 172, 172, 179, 179, 179, 179, 197, 197, 202, 202, 226, 226, 237, 237, 256, 256, 259, 259, 286, 286, 328, 328, 337, 337, 340, 340, 355, 355, 364, 364, 372, 372, 388, 388, 397, 397, 406, 406, 418, 418, 422, 422, 435, 435, 452, 452, 476, 476, 479, 479, 501, 501, 506, 506, 511, 511, 537, 537, 555, 555, 565, 565, 567, 567, 570, 570, 601, 601, 612, 612, 688, 688, 695, 695, 711, 711, 734, 734]}, "dispersion_cm-1": {"(ζ, 0, 0)": {"ζ = 0": [0, 0, 0, 137, 146, 151, 158, 160, 160, 189, 189, 192, 200, 201, 208, 209, 209, 215, 217, 218, 244, 245, 252, 263, 278, 287, 288, 309, 328, 335, 336, 336, 345, 348, 355, 358, 362, 382, 387, 400, 412, 412, 415, 421, 423, 423, 424, 431, 432, 434, 441, 442, 449, 469, 470, 495, 495, 495, 504, 513, 513, 526, 533, 535, 541, 543, 549, 560, 562, 564, 588, 588, 589, 605, 611, 611, 637, 684, 689, 715, 717, 723, 736, 748], "ζ = 1/4*": [51, 68, 111, 142, 144, 150, 155, 167, 169, 179, 184, 187, 194, 202, 204, 204, 213, 215, 225, 225, 231, 238, 257, 271, 289, 293, 302, 316, 316, 335, 343, 347, 349, 357, 363, 372, 373, 384, 388, 396, 400, 402, 409, 410, 412, 416, 422, 425, 434, 439, 443, 447, 448, 469, 480, 489, 494, 496, 501, 514, 515, 522, 529, 533, 540, 543, 551, 560, 560, 569, 580, 587, 595, 608, 613, 632, 632, 684, 692, 713, 719, 719, 734, 748], "ζ = 1/2": [101, 106, 120, 136, 148, 154, 162, 170, 172, 173, 185, 186, 195, 202, 207, 207, 208, 215, 222, 227, 245, 247, 251, 253, 298, 304, 311, 323, 326, 334, 350, 353, 354, 363, 368, 376, 380, 382, 385, 388, 392, 395, 400, 408, 410, 414, 422, 428, 435, 437, 447, 454, 459, 463, 467, 473, 498, 504, 505, 512, 512, 526, 530, 531, 536, 537, 550, 560, 562, 574, 575, 588, 597, 611, 619, 622, 663, 664, 701, 707, 717, 723, 731, 748]}, "(ζ, ζ, 0)": {"ζ = 0": [0, 0, 0, 137, 146, 151, 158, 160, 160, 189, 189, 192, 200, 201, 208, 209, 209, 215, 217, 218, 244, 245, 252, 263, 278, 287, 288, 309, 328, 335, 336, 336, 345, 348, 355, 358, 362, 382, 387, 400, 412, 412, 415, 421, 423, 423, 424, 431, 432, 434, 441, 442, 449, 469, 470, 495, 495, 495, 504, 513, 513, 526, 533, 535, 541, 543, 549, 560, 562, 564, 588, 588, 589, 605, 611, 611, 637, 684, 689, 715, 717, 723, 736, 748], "ζ = 1/4*": [91, 93, 142, 146, 152, 154, 155, 167, 178, 182, 185, 187, 193, 195, 203, 204, 211, 217, 220, 229, 231, 240, 267, 275, 290, 295, 298, 310, 319, 332, 347, 355, 356, 367, 368, 371, 384, 385, 390, 391, 392, 399, 402, 408, 411, 417, 426, 430, 431, 437, 445, 447, 452, 471, 478, 482, 491, 497, 509, 516, 520, 525, 528, 537, 540, 548, 549, 559, 561, 567, 585, 586, 588, 603, 617, 627, 644, 690, 692, 706, 716, 722, 729, 744], "ζ = 1/2": [135, 145, 145, 146, 151, 151, 159, 173, 188, 191, 191, 192, 199, 207, 209, 209, 212, 227, 227, 231, 258, 274, 274, 274, 277, 277, 299, 302, 312, 330, 344, 344, 358, 358, 363, 364, 366, 385, 385, 392, 410, 410, 412, 418, 420, 420, 428, 430, 434, 443, 443, 449, 462, 464, 476, 476, 501, 501, 510, 513, 524, 532, 532, 550, 550, 554, 555, 564, 564, 568, 582, 582, 585, 585, 604, 625, 684, 690, 690, 691, 705, 723, 723, 740]}, "(0, 0, ζ)": {"ζ = 0": [0, 0, 0, 137, 146, 151, 159, 160, 160, 189, 189, 192, 200, 200, 208, 209, 209, 215, 215, 219, 244, 244, 252, 263, 284, 287, 287, 309, 328, 335, 335, 336, 345, 348, 348, 355, 362, 382, 382, 410, 412, 415, 415, 421, 421, 424, 431, 432, 432, 440, 441, 442, 442, 470, 470, 495, 495, 495, 504, 513, 513, 516, 533, 535, 541, 541, 549, 562, 564, 585, 588, 588, 588, 589, 611, 611, 637, 689, 689, 717, 723, 723, 732, 736], "ζ = 1/4*": [49, 49, 73, 124, 127, 153, 157, 161, 166, 188, 193, 195, 201, 201, 203, 205, 206, 210, 215, 220, 230, 246, 250, 257, 265, 280, 306, 310, 339, 342, 346, 347, 352, 355, 355, 355, 370, 382, 387, 400, 405, 407, 408, 411, 424, 425, 428, 429, 430, 435, 441, 448, 453, 454, 473, 494, 495, 497, 501, 516, 519, 525, 529, 532, 535, 539, 545, 553, 569, 584, 588, 590, 593, 594, 608, 610, 644, 676, 703, 714, 716, 728, 732, 737], "ζ = 1/2": [92, 92, 93, 93, 139, 139, 155, 155, 173, 173, 192, 192, 198, 198, 201, 201, 215, 215, 215, 215, 228, 228, 250, 250, 272, 272, 313, 313, 342, 342, 354, 354, 364, 364, 377, 377, 386, 386, 386, 386, 388, 388, 402, 402, 413, 413, 428, 428, 433, 433, 445, 445, 461, 461, 474, 474, 499, 499, 511, 511, 525, 525, 531, 531, 536, 536, 542, 542, 577, 577, 589, 589, 601, 601, 605, 605, 660, 660, 713, 713, 718, 718, 736, 736]}}, "density_of_states": {"bin_width_cm-1": 40, "percent_of_modes": [0, 1, 2, 6, 8, 8, 4, 5, 6, 10, 10, 7, 6, 9, 6, 4, 2, 4, 4]}, "mean_frequency_cm-1": 401, "mean_frequency_by_element_cm-1": {"Mg": 366, "Ga": 246, "O": 487}, "debye_temperature_of_the_mean_frequency_K": 769, "widest_gap_cm-1": 0, "zero_point_energy_meV_per_atom": 74.6, "vibrational_free_energy_meV_per_atom": {"50 K": 75, "100 K": 74, "200 K": 68, "298 K": 56, "600 K": -17, "1000 K": -167}, "vibrational_entropy_J_per_K_mol_atoms": {"50 K": 0.4, "100 K": 2.5, "200 K": 8.9, "298 K": 15.2, "600 K": 29.8, "1000 K": 41.9}, "isochoric_heat_capacity_J_per_K_mol_atoms": {"50 K": 1.3, "100 K": 5.4, "200 K": 13.5, "298 K": 18.1, "600 K": 22.8, "1000 K": 24.1}, "isochoric_specific_heat_at_298_K_J_per_g_K": 0.557, "mean_on_site_force_constant_N_per_m": {"Mg": 212, "Ga": 312, "O": 243}, "rms_displacement_along_one_axis_at_298_K_Å": {"Mg": 0.066, "Ga": 0.058, "O": 0.065}, "rms_displacement_along_one_axis_at_0_K_Å": {"Mg": 0.047, "Ga": 0.035, "O": 0.05}, "rms_displacement_by_axis_at_298_K_Å": {"Mg": {"c": 0.066, "perpendicular to c": 0.065}, "Ga": {"c": 0.058, "perpendicular to c": 0.058}, "O": {"c": 0.065, "perpendicular to c": 0.065}}}, "measured": ["Measured on Mg(GaO2)2 (alloy, Fd-3m): highest zone-centre phonon 752.2 cm⁻¹ (Raman).", "Measured on Mg(GaO2)2 (alloy, Fd-3m): highest zone-centre phonon 744 cm⁻¹ (Raman)."], "ground_state": {"method": "r²SCAN", "program": "dft", "energy_above_hull_meV_per_atom": 0, "magnetic_order": "none"}, "notes_on_the_results": {"notes": ["The zone's boundary is listed only where a wave doubles the cell. The softest mode there has 69% of its kinetic energy on Ga and 23% on O, and moves the atoms mostly perpendicular to c. Ga moves furthest.", "The spectrum has no gap wider than 6 cm⁻¹."]}, "run_times": {"this_property": ["r²SCAN single point, 25 runs (28 atoms, 32 k-points): 14 to 27 s each on 4 vCPUs (AMD EPYC), summing to 8.7 min.", "r²SCAN single point, 76 runs (56 atoms, 16 k-points): 11 to 22 s each on 16 vCPUs (AMD EPYC), summing to 21 min.", "r²SCAN DFPT permittivity and Born charges with their ground state (28 atoms, 36 k-points, further k-points of its own for the field's response): 19 s on 16 vCPUs (AMD EPYC).", "phonopy, phonon spectrum and thermal properties from given force constants (28 atoms): 5 s on 4 vCPUs (AMD EPYC).", "phonopy, phonon density of states from given force constants (28 atoms): 3 s on 4 vCPUs (AMD EPYC).", "phonopy, phonon dispersion from given force constants (28 atoms): 2 s on 4 vCPUs (AMD EPYC).", "Together these used 6.2 vCPU-hours."]}}